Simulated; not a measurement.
{"formula": "Ba3SrIn", "space_group": "Pmma", "property": "electric field gradients and quadrupole couplings", "method": {"name": "r²SCAN", "program": "dft", "known_error": "In our tests on 74 crystals, none a known magnet or with a U, 83 quadrupole couplings lay typically 10% from the measured ones, but small ones can be far off, and in four salts with nearly degenerate d orbitals Fe's Mössbauer splittings were mostly 1.6 to 3 times too large."}, "notes": ["The gradients are for atoms at rest. Vzz is the tensor's principal value of largest size. A coupling is the size of eQVzz/h, for the isotope's tabulated quadrupole moment Q (Stone, IAEA, INDC(NDS)-0833, 2021). A site's number counts its element's sites in the structure's order.", "Spin–orbit coupling is left out, which can move the gradients at and beside In. In our tests it moved some heavy elements' by next to nothing, and Bi's in Bi₂Se₃ by over half.", "The gradients are those of the magnetic state, whose order, uneven filling of the orbitals or slight distortion can give a site a gradient or an asymmetry that the structure's symmetry forbids. Where it makes a site's atoms differ, the largest is given. An NQR line leaves out the hyperfine field of that order, which would split it."], "caution": "Some of these results are doubtful; see the notes after them.", "structure": {"cell": {"a": 11.978, "b": 4.288, "c": 10.361}, "sites": [["Ba", "2e", 0.25, 0, 0.0439], ["Ba", "4i", 0.0463, 0, 0.7229], ["Sr", "2f", 0.25, 0.5, 0.4203], ["In", "2b", 0, 0.5, 0]], "relaxed_in": "r²SCAN", "starting_structure": "a calculated one from the Alexandria database"}, "values": {"sites": {"Ba1": {"Vzz_1e21_V_per_m2": 10.1, "asymmetry": 0.52, "isotope": "137Ba", "quadrupole_coupling_size_MHz": 57.6, "highest_NQR_line_MHz": 30.1}, "Ba2": {"Vzz_1e21_V_per_m2": -5.64, "asymmetry": 0.92, "isotope": "137Ba", "quadrupole_coupling_size_MHz": 32.2, "highest_NQR_line_MHz": 18.2}, "Sr": {"Vzz_1e21_V_per_m2": -3.68, "asymmetry": 0.54, "isotope": "87Sr", "quadrupole_coupling_size_MHz": 27.1, "highest_NQR_line_MHz": 4.41}, "In": {"Vzz_1e21_V_per_m2": 6.95, "asymmetry": 0.79, "Vzz_axis": "along b", "isotope": "115In", "quadrupole_coupling_size_MHz": 130, "highest_NQR_line_MHz": 20.5}}}, "ground_state": {"method": "r²SCAN", "program": "dft", "energy_above_hull_meV_per_atom": 31, "magnetic_order": "antiferromagnetic"}, "notes_on_the_results": {"notes": ["By Löwdin's projections, In's p orbital along the axis of Vzz holds 0.64 electrons, and the two across it 0.82 each on average. These counts move charge from anions to cations, so they compare only between sites with like neighbours, and to about 0.03 electron. In our tests an imbalance of under 0.2 electron followed the gradient poorly.", "At Ba1, Ba2 and Sr, a coarser mesh of k-points may change the gradient by up to a quarter, or by 0.04 × 10²¹ V/m² where it is small.", "Where the asymmetry is near 1, Vzz's sign and axis say little.", "The remaining notes are on the crystal's structure and ground state.", "Only some starts reach its moments, and DFT often gives such a metal moments that the real one lacks, so this one's may not be real."]}, "run_times": {"this_property": ["r²SCAN single point with electric field gradients, 2 runs (20 atoms, spin-polarised): 65 s (96 k-points) and 5.0 min (176 k-points) on 16 vCPUs.", "r²SCAN single point (20 atoms, 96 k-points, spin-polarised): 2.2 min on 16 vCPUs (AMD EPYC).", "Together these used 2.2 vCPU-hours."]}}